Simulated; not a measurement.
{"formula": "C10H18O7", "space_group": "P2_1", "property": "Bader charges", "method": {"name": "r²SCAN+rVV10, with Bader's analysis of the density", "program": "our DFT code", "known_error": "In our tests on over 100 crystals, our DFT code's and VASP's mean charges of an element differed by 0.01 e in the median, and by about 0.3 e at most, in perchlorates, where our DFT code's match a calculation with all the electrons."}, "notes": ["Sites are numbered by element in the order of the structure's list, and are given only where an element's atoms differ by 0.05 e or more.", "A Bader charge is not an oxidation state: in a salt it's usually smaller, and in an alloy it also counts how the atoms share the space.", "Our own script averages the atoms' charges, and gives any maximum of the density on a bond between two like atoms of a non-metal or metalloid to those atoms.", "The remaining notes are on the crystal's structure and ground state.", "In a crystal of molecules, the gap in r²SCAN+rVV10 was typically 35 to 45% narrower than by G₀W₀ in our tests."], "structure": {"cell": {"a": 5.622, "b": 7.817, "c": 12.92, "beta": 88.7}, "sites": [["C", "2a", -0.0002, 0, 0.115], ["C", "2a", 0.0536, 0.2354, 0.2242], ["C", "2a", 0.1623, 0.2003, 0.6781], ["C", "2a", 0.1526, 0.4362, 0.9733], ["C", "2a", 0.1579, 0.7431, 0.4377], ["C", "2a", 0.21, 0.3249, 0.7636], ["C", "2a", 0.2358, 0.8528, 0.5262], ["C", "2a", 0.369, 0.2473, 0.8456], ["C", "2a", 0.3948, 0.3801, 0.9314], ["C", "2a", 0.4291, 0.7707, 0.5898], ["H", "2a", -0.0305, 0.3567, 0.2437], ["H", "2a", 0.0389, 0.1018, 0.7047], ["H", "2a", 0.0609, 0.327, 1.0089], ["H", "2a", 0.0775, 0.8851, 0.5726], ["H", "2a", 0.075, 0.1586, 0.2943], ["H", "2a", 0.1079, 0.0973, 0.9006], ["H", "2a", 0.1824, 0.0233, 0.0876], ["H", "2a", 0.2285, 0.2594, 0.1879], ["H", "2a", 0.2676, 0.6581, 0.0251], ["H", "2a", 0.2988, 0.4389, 0.7317], ["H", "2a", 0.2992, 0.9739, 0.4927], ["H", "2a", 0.3293, 0.1445, 0.6499], ["H", "2a", 0.3755, 0.6427, 0.6149], ["H", "2a", 0.416, 0.9067, 0.9434], ["H", "2a", 0.405, 0.2607, 0.4552], ["H", "2a", 0.4818, 0.4927, 0.8966], ["H", "2a", 0.4643, 0.8479, 0.6581], ["H", "2a", 0.4553, 0.721, 0.1891], ["O", "2a", 0.0172, 0.8726, 0.1923], ["O", "2a", 0.0603, 0.2905, 0.5925], ["O", "2a", 0.0992, 0.6521, 0.8465], ["O", "2a", 0.1727, 0.5608, 0.0523], ["O", "2a", 0.2792, 0.0879, 0.8822], ["O", "2a", 0.272, 0.6277, 0.3986], ["O", "2a", 0.4645, 0.8123, 0.9885]], "relaxed_in": "r²SCAN+rVV10", "starting_structure": "a measured one from the Crystallography Open Database"}, "values": {"mean_charges_e": {"C": 0.56, "H": 0.15, "O": -1.17}, "charges_of_unlike_sites_e": {"C1": 1.03, "C2": 0.46, "C3": 0.43, "C4": 0.53, "C5": 1.62, "C6": 0.49, "C7": 0.01, "C8": 0.53, "C9": 0.52, "C10": 0.0, "H1": 0.05, "H2": 0.08, "H3": 0.06, "H4": 0.05, "H5": 0.02, "H6": 0.63, "H7": 0.05, "H8": 0.04, "H9": 0.64, "H10": 0.04, "H11": 0.05, "H12": 0.09, "H13": 0.0, "H14": 0.64, "H15": 0.03, "H16": 0.03, "H17": 0.03, "H18": 0.07, "O1": -1.11, "O2": -1.15, "O3": -1.14, "O4": -1.19, "O5": -1.2, "O6": -1.24, "O7": -1.19}, "mean_basin_volumes_Å3": {"C": 6.9, "H": 5.6, "O": 14.9}}, "ground_state": {"method": "r²SCAN+rVV10", "program": "our DFT code", "energy_above_hull_meV_per_atom": 193, "magnetic_order": "none"}, "notes_on_the_results": {"notes": ["The basins leave out 3% of the cell, where the density is under 0.001 electrons per bohr³.", "The remaining notes are on the crystal's structure and ground state.", "Its volume ends 8% smaller than in the measured structure from which it began. The calculation leaves out thermal and zero-point expansion."]}, "run_times": {"this_property": ["Our DFT code, r²SCAN+rVV10 single point with Bader charges (70 atoms, 72 k-points): 38 s on 16 vCPUs (AMD EPYC)."]}}